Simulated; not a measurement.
{"formula": "CsMnO4", "space_group": "Pnma", "property": "electric field gradients and quadrupole couplings", "method": {"name": "r²SCAN", "program": "dft", "known_error": "In our tests on 74 crystals, 83 quadrupole couplings of various elements lay typically 10% from the measured ones, and within 25% four times in five, though small ones can be far off."}, "notes": ["The gradients are for atoms at rest. Vzz is the tensor's principal value of largest size. A coupling is the size of eQVzz/h, for the isotope's tabulated quadrupole moment Q (Stone, IAEA, INDC(NDS)-0833, 2021). A site's number counts its element's sites in the structure's order.", "The remaining notes are on the crystal's structure and ground state.", "The gap in r²SCAN is typically 20 to 30% too narrow, by our tests."], "structure": {"cell": {"a": 10.042, "b": 5.742, "c": 7.973}, "sites": [["Cs", "4c", 0.1954, 0.25, 0.1483], ["Mn", "4c", 0.04, 0.25, 0.7103], ["O", "4c", 0.126, 0.25, 0.5424], ["O", "4c", 0.3846, 0.25, 0.8312], ["O", "8d", 0.0751, 0.0238, 0.8184]], "relaxed_in": "r²SCAN", "starting_structure": "a measured one from the Crystallography Open Database"}, "values": {"sites": {"Cs": {"Vzz_1e21_V_per_m2": -3.56, "asymmetry": 0.78, "isotope": "133Cs", "quadrupole_coupling_size_MHz": 0.296, "highest_NQR_line_MHz": 0.059}, "Mn": {"Vzz_1e21_V_per_m2": -0.68, "asymmetry": 0.39, "Vzz_axis": "at 25° to its shortest bond (to O)", "isotope": "55Mn", "quadrupole_coupling_size_MHz": 5.44, "highest_NQR_line_MHz": 1.59}, "O1": {"Vzz_1e21_V_per_m2": 4.73, "asymmetry": 0.1, "isotope": "17O", "quadrupole_coupling_size_MHz": 2.93, "highest_NQR_line_MHz": 0.876}, "O2": {"Vzz_1e21_V_per_m2": 4.92, "asymmetry": 0.14, "isotope": "17O", "quadrupole_coupling_size_MHz": 3.04, "highest_NQR_line_MHz": 0.909}, "O3": {"Vzz_1e21_V_per_m2": 5.07, "asymmetry": 0.15, "isotope": "17O", "quadrupole_coupling_size_MHz": 3.14, "highest_NQR_line_MHz": 0.937}}}, "ground_state": {"method": "r²SCAN", "program": "dft", "energy_above_hull_meV_per_atom": 0, "magnetic_order": "none"}, "notes_on_the_results": {"notes": ["By Löwdin's projections, Mn's d orbitals hold 5.16 electrons, and dxy + dx²−y² − (dxz + dyz)/2 − dz² is 0.00, with z along the axis of Vzz. These counts move charge from anions to cations, so they compare only between sites with like neighbours, and to about 0.03 electron. A positive imbalance makes Vzz more positive, but uneven p orbitals, which aren't counted, often outweigh it."]}, "run_times": {"this_property": ["r²SCAN single point with electric field gradients (24 atoms, 90 k-points): 11 s on 16 vCPUs (AMD EPYC).", "r²SCAN single point (24 atoms, 90 k-points): 13 s on 16 vCPUs (AMD EPYC).", "Together these used 6.4 vCPU-minutes."]}}